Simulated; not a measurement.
{"formula": "C10H10Li2O8S2", "space_group": "P2_1/c", "property": "Bader charges", "method": {"name": "r²SCAN+rVV10, with Bader's analysis of the density", "program": "our DFT code", "known_error": "In our tests on over 100 crystals, our DFT code's and VASP's mean charges of an element differed by 0.01 e in the median, and by about 0.3 e at most, in perchlorates, where our DFT code's match a calculation with all the electrons."}, "notes": ["Sites are numbered by element in the order of the structure's list, and are given only where an element's atoms differ by 0.05 e or more.", "A Bader charge is not an oxidation state: in a salt it's usually smaller, and in an alloy it also counts how the atoms share the space.", "Our own script averages the atoms' charges, and gives any maximum of the density on a bond between two like atoms of a non-metal or metalloid to those atoms.", "The remaining notes are on the crystal's structure and ground state.", "The gap in r²SCAN+rVV10 is typically 20 to 30% too narrow, by our tests."], "structure": {"cell": {"a": 10.733, "b": 7.766, "c": 7.928, "beta": 102.41}, "sites": [["Li", "4e", 0.0882, 0.1491, 0.2518], ["H", "4e", 0.1174, 0.6072, 0.9415], ["H", "4e", 0.1331, 0.046, 0.5718], ["H", "4e", 0.2781, 0.6681, 0.8163], ["H", "4e", 0.3204, 0.2477, 0.0391], ["H", "4e", 0.4992, 0.5667, 0.8413], ["C", "4e", 0.3343, 0.5852, 0.4265], ["C", "4e", 0.3566, 0.7471, 0.3697], ["C", "4e", 0.4162, 0.1993, 0.0498], ["C", "4e", 0.436, 0.0301, 0.9945], ["C", "4e", 0.4825, 0.6959, 0.883], ["O", "4e", 0.0947, 0.6717, 0.3523], ["O", "4e", 0.1347, 0.0155, 0.4534], ["O", "4e", 0.148, 0.1206, 0.7907], ["O", "4e", 0.1653, 0.031, 0.0886], ["S", "4e", 0.1742, 0.5218, 0.4156]], "relaxed_in": "r²SCAN+rVV10", "starting_structure": "a measured one from the Crystallography Open Database"}, "values": {"mean_charges_e": {"Li": 0.91, "H": 0.31, "C": -0.05, "O": -1.4, "S": 3.39}, "charges_of_unlike_sites_e": {"H1": 0.63, "H2": 0.63, "H3": 0.12, "H4": 0.09, "H5": 0.07, "C1": -0.2, "C2": -0.01, "C3": -0.03, "C4": 0.0, "C5": -0.02, "O1": -1.44, "O2": -1.28, "O3": -1.44, "O4": -1.43}, "mean_basin_volumes_Å3": {"Li": 3.0, "H": 4.3, "C": 11.3, "O": 18.2, "S": 5.1}}, "ground_state": {"method": "r²SCAN+rVV10", "program": "our DFT code", "energy_above_hull_meV_per_atom": 151, "magnetic_order": "none"}, "run_times": {"this_property": ["Our DFT code, r²SCAN+rVV10 single point with Bader charges (64 atoms, 60 k-points): 36 s on 16 vCPUs (AMD EPYC)."]}}